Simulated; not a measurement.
{"material": "amorphous Si₇₉Li₂₁ oxide", "nominal_atomic_percent": {"Li": 7.82, "O": 62.76, "Si": 29.42}, "how_its_cells_were_made": "The learned potential PET-MAD-S 1.6 cooled 6 melts of about 102 atoms (starting temperature 4300 to 4400 K) at 120 K/ps, with its pressure corrected to DFT's, to 45% of their starting temperature, and then to 300 K in a few ps. VASP, in r²SCAN+rVV10 without spin, then relaxed each glass's atoms and volume at 0 K. Springs kept the hot anions from pairing. So fast a quench leaves more disorder than a real glass has, and the composition may really crystallise or unmix.", "cells": 6, "density": {"method": "The volume that VASP's r²SCAN+rVV10 gave after the learned potential's quench.", "known_error": "It was 4% from the measured density (root mean square) in 45 oxide glasses and dense films.", "g_per_cm3": 2.29}, "thermal_conductivity": {"method": "Calculated by the harmonic theory of Allen and Feldman, in r²SCAN+rVV10 without spin, by our plane-wave PAW DFT code. That relaxed each cell's atoms again at its volume, to 0.003 eV/Å, and found its force constants by perturbation theory, at 500 eV and Γ. They were interpolated to 4×4×4 wavevectors, with the long-ranged forces of the Born charges. A mode's diffusivity sums its couplings to the others by the heat flux, and we gave that sum's delta function a Gaussian's standard deviation of 1.4 to 1.5 meV, which is four spacings of the lower half of the modes. The modes have Bose–Einstein statistics, and the structure is frozen at every temperature. Anharmonicity, the long free paths of sound waves, any electrons' heat and a film's interfaces are left out.", "known_error": "It usually reads low, and it failed its check on films. For about 55 bulk oxide glasses at room temperature, it gave a median 0.8 of the measured value, and 0.65 to 1.1 for eight in ten. About a quarter of those were measured as diffusivities, which we multiplied by our own heat capacities. For 19 oxide and nitride films the median was 0.8 too, but that range was 0.5 to 1.6, and it predicted the changes between one laboratory's films no better than assuming none. In–Zn and In–Ga–Zn oxides read 0.45 to 0.75, and no oxide of Hf or Zr could be checked. Other temperatures are nearly unchecked, and the cold values can be much lower still, as Si₃N₄'s was at 100 K.", "numerical_tests": "In tests on three to fourteen oxide cells each, other k-points, a higher cutoff or HSE06 moved the value at 300 K by under 2%. Twice the atoms moved Al₂O₃'s by 2%, and SiO₂'s by −1 ± 8%. VASP's force constants, with our own sum, agreed within 3% in two cells.", "at_300_k_w_per_m_k": 0.956, "its_standard_error_over_the_cells": 0.03, "by_cell_at_300_k_w_per_m_k": {"1": 0.949, "2": 1.07, "3": 0.9, "4": 1.02, "5": 0.888, "6": 0.899}, "thermal_diffusivity_at_300_k_mm2_per_s": 0.519, "by_temperature_w_per_m_k": {"100 K": 0.457, "150 K": 0.648, "200 K": 0.784, "250 K": 0.882, "300 K": 0.956, "400 K": 1.06, "500 K": 1.12, "600 K": 1.16}}, "minimum_thermal_conductivity": {"method": "Cahill and Pohl's formula, for comparison, with the speeds of sound from Voigt's averages of VASP's r²SCAN+rVV10 elastic constants. For those a learned potential proposed how the ions follow a strain.", "known_error": "For about 75 oxides and nitrides, the value at 300 K was a median 1.0 times the measured one, and 0.7 to 1.6 for eight in ten. Such cells' Young's moduli average about a fifth under the measured ones, so the speeds are probably a tenth low.", "longitudinal_and_transverse_speeds_km_per_s": [5.54, 3.4], "at_300_k_w_per_m_k": 1.0, "at_high_temperature_w_per_m_k": 1.2}, "thermodynamics": {"method": "Our harmonic sums over the same r²SCAN+rVV10 modes of our DFT code, at constant volume.", "known_error": "They weren't checked against measurements. They leave out anharmonicity, expansion, the glass transition and the configurational entropy.", "heat_capacity_j_per_g_k": {"100 K": 0.285, "150 K": 0.452, "200 K": 0.592, "250 K": 0.708, "300 K": 0.804, "400 K": 0.95, "500 K": 1.05, "600 K": 1.12}, "vibrational_entropy_at_300_k_j_per_k_and_mole_of_atoms": 14.4, "zero_point_energy_mev_per_atom": 101.0}, "vibrations": {"method": "Our sums over the same harmonic r²SCAN+rVV10 modes and Allen–Feldman diffusivities of our DFT code, with the cells pooled. A participation ratio is 1 where all atoms share a mode's energy equally.", "known_error": "They weren't checked against measurements. In four cells of various glasses, VASP's wavenumbers agreed within about 5 cm⁻¹ (root mean square). So small a cell describes the lowest band poorly, and overstates a localised mode's participation ratio.", "columns": ["per cent of the modes", "their mean diffusivity in mm²/s", "per cent of the conductivity at 300 K", "their mean participation ratio at Γ", "per cent of the infrared intensity at Γ, by the Born charges of every cell"], "by_wavenumber_per_cm": {"0 to 100": [5.9, 0.895, 16.6, 0.48, 0.2], "100 to 200": [11.9, 0.722, 26.0, 0.46, 1.0], "200 to 300": [12.2, 0.598, 20.5, 0.45, 1.8], "300 to 400": [13.6, 0.477, 16.3, 0.47, 4.3], "400 to 500": [12.4, 0.361, 9.8, 0.46, 12.5], "500 to 600": [6.2, 0.285, 3.3, 0.35, 3.6], "600 to 700": [5.4, 0.31, 2.5, 0.32, 3.6], "700 to 800": [6.4, 0.291, 2.2, 0.3, 4.6], "800 to 900": [5.3, 0.167, 0.9, 0.22, 4.8], "900 to 1000": [3.6, 0.081, 0.2, 0.1, 14.6], "1000 to 1100": [8.6, 0.168, 0.8, 0.21, 35.0], "1100 to 1200": [6.7, 0.267, 0.7, 0.21, 11.8], "1200 to 1300": [1.8, 0.244, 0.1, 0.09, 2.1]}}, "dielectric_response": {"method": "Perturbation theory in r²SCAN+rVV10 by our DFT code, on a shifted 2×2×2 mesh, with the ions' part from the harmonic modes at Γ. One soft mode can dominate that part in a cell, so these are medians over every cell.", "known_error": "These weren't themselves checked against measurements. In 356 oxide cells both constants were a median 2% above those of a method in VASP, whose static constant erred by about 25% against measured oxides. That one was 1.6 to 1.8 times too high for five of nine films with much La or Zr, and only 0.4 to 0.6 of the four highest measured constants, those of Nb₂O₅, SrTa₂O₆, LaLuO₃ and a bismuth borate.", "electronic_dielectric_constant": 2.24, "static_dielectric_constant": 4.93, "mean_born_charges_e": {"Li": 1.05, "O": -1.61, "Si": 3.16}}, "run_times": ["r²SCAN+rVV10 relaxation, perturbation theory with a field and Allen–Feldman sums in our DFT code, 6 runs (102 atoms): 390 to 466 s each on 16 vCPUs (AMD EPYC)."]}